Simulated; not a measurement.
{"material": "amorphous SiO₂/largely crystalline HfO₂ with an oxide layer of 50% Ce and 50% Gd", "family": "dipole layers between amorphous silica and largely crystalline hafnia", "design": {"dopant": "Ce", "codopant": "Gd", "share": 50}, "added_cations_1e14_per_cm2": {"Ce": 3.63, "Gd": 3.63}, "method": "Learned potentials made this structure. NEP89 quenched the two films, and PET-MAD relaxed them, and then, with every mass set to 25 u, melted the middle of the stack at 5000 K, held it at 3200 K for 4.5 ps, cooled it to 1400 K in 9 ps and then to 100 K, and relaxed it. r²SCAN in VASP at 420 eV (PAW, Γ point, dipole correction) then relaxed it for up to 12 steps, towards 0.12 eV/Å. Atoms tagged 0 stayed where the potentials put them, and those tagged 2 moved as one body. A threshold shift is the vacuum step of a blank, which is the same stack with a layer of HfO₂, less this stack's. The learned potential is poor for open 4f shells, so it melted Y in place of Gd, and only the DFT relaxation tells the two apart. There Gd is trivalent, with its 4f electrons held in the core, so their levels are left out of the gap. Our DFT code has no PAW file of Eu, Gd or Yb with 4f in the core, so VASP calculated these cells. The undoped ones are our DFT code's.", "check_against_measurements": "This method missed its check: for six elements, differences between mean shifts were 0.32 V off, where 0.25 was allowed and predicting no change gives 0.44. That supports a large change's direction, and not its size. The other quantities are unchecked. No measured shift was compared for Ce. Measured with Gd alone, in other stacks: about −0.35 V from a cap of unknown dose, though +0.11 V without the gate's silicon overlayer (Caraveo-Frescas et al., Applied Physics Letters, 2012).", "limits": "There is no silicon channel, gate metal or fixed charge, and the layer was put at the interface by hand. The potentials have no explicit long-range electrostatics. PET-MAD's energies favour large dipoles more than r²SCAN's do, so it probably exaggerates differences between layers. The slab's free faces can set its gap. The melt's height is fixed by an assumed volume for each oxide, which the added thickness mostly repeats.", "note": "This is one small glass. Its step scatters from glass to glass by 0.6 to 1.2 V, depending on the layer, so only the mean of many is a prediction. A state's shares are of its weight inside VASP's PAW spheres, and another division would give other shares.", "zero_of_the_shifts": "The blank only adds HfO₂ to HfO₂, which should shift nothing, yet its vacuum step lies 0.26 ± 0.05 V from that of the stack with no layer, for an unknown cause. So the zero of these shifts is unsure by about that much, and those from the blank were mostly more negative than the measured ones.", "threshold_shift_of_all_cells_V": {"mean": -0.372, "standard_error": 0.061, "cells": 125, "mean_from_the_stack_with_no_layer": -0.116}, "r2SCAN": {"vacuum_step_hafnia_less_silica_eV": -1.296, "slab_gap_eV": 1.634, "highest_filled_state_shares": {"O": 0.95, "Si": 0.0, "Hf": 0.05, "Gd": 0.0, "Ce": 0.0}, "lowest_empty_state_shares": {"O": 0.01, "Si": 0.0, "Hf": 0.0, "Gd": 0.0, "Ce": 0.99}, "threshold_shift_V": 0.548, "largest_force_left_eV_per_angstrom": 0.108, "dopants": {"Ce": {"effective_coordination_number": 5.02, "oxygen_bond_angstrom": 2.225, "share_of_its_oxygens_on_Si": 0.53, "share_of_its_oxygens_on_Hf": 0.47}, "Gd": {"effective_coordination_number": 5.18, "oxygen_bond_angstrom": 2.264, "share_of_its_oxygens_on_Si": 0.38, "share_of_its_oxygens_on_Hf": 0.52}}, "Si_O_Si_bridges": 39, "oxygens_on_one_Si": 17, "O_O_bonds": 0}, "structure_from_the_learned_potentials": {"cell_angstrom": [10.5, 10.5, 29.0], "elements": "O Si Si O Si Si O O O O O O O O Si Si O Si O O Si O Si O O O O O O O O O Si Si Si Si O Si O O O O O O O O O Si Si Si O O Si O Si Si Si O O Si O Si O O O O O O O O Si O O O O Hf O Hf Hf O O Hf O O Hf O O O O O O O O O Hf O O O O Hf Hf O Hf Hf Hf O O Hf O Hf O O Hf Hf Hf O Hf O Hf Hf O Hf O O O O O O O O O O O O Hf O O Hf O O Hf Hf O O O O O O O O O Gd Gd O O Ce Ce Ce O O Gd Gd O O Ce O", "tags": "0011110101001001111010101000011110000011100111111000010001011110000010012121122121112112222211121212122112222122222112121111111221211112222112121111111111111111111111", "positions_angstrom": [[3.792, 8.636, 7.601], [7.759, 6.128, 5.868], [9.549, 1.138, 9.373], [4.606, 9.598, 12.356], [0.167, 8.631, 8.946], [1.102, 6.834, 11.176], [2.529, 9.743, 5.672], [3.973, 5.37, 9.878], [0.84, 8.974, 7.475], [9.615, 7.378, 8.899], [9.82, 1.981, 8.004], [0.315, 0.647, 5.984], [2.27, 6.67, 12.292], [5.934, 2.507, 5.578], [5.158, 8.145, 8.342], [4.583, 2.113, 17.745], [7.82, 3.889, 11.962], [3.134, 1.632, 8.861], [2.734, 3.64, 11.645], [5.305, 6.587, 7.96], [2.864, 1.949, 11.886], [7.894, 6.068, 7.479], [5.193, 6.56, 10.841], [7.062, 10.428, 5.532], [6.404, 3.134, 9.745], [6.581, 5.103, 5.42], [7.075, 1.338, 7.73], [5.059, 8.904, 5.295], [7.426, 7.683, 5.459], [5.082, 7.953, 9.974], [1.304, 5.409, 10.285], [5.711, 0.455, 10.268], [7.363, 4.287, 10.45], [0.003, 4.905, 6.007], [1.467, 10.311, 6.757], [2.9, 5.617, 5.801], [6.392, 8.9, 7.6], [5.436, 4.038, 5.885], [4.922, 6.65, 12.373], [6.713, 0.794, 12.678], [8.016, 1.228, 9.953], [0.161, 3.307, 5.854], [8.515, 2.015, 5.681], [6.469, 5.67, 10.474], [1.826, 1.616, 13.053], [10.315, 1.806, 10.647], [2.718, 3.287, 9.016], [10.191, 4.226, 16.433], [6.296, 1.549, 9.164], [7.073, 1.446, 6.111], [10.377, 5.223, 7.606], [4.625, 1.343, 8.309], [3.629, 8.592, 5.965], [8.677, 4.814, 9.599], [6.535, 8.962, 5.961], [9.963, 1.967, 6.384], [4.356, 5.309, 8.225], [8.358, 1.995, 14.436], [9.2, 5.596, 5.286], [2.543, 4.383, 10.2], [2.789, 1.215, 10.427], [5.367, 0.378, 11.832], [9.948, 10.041, 9.3], [1.372, 5.433, 5.333], [4.016, 4.548, 5.214], [2.956, 5.472, 7.427], [5.168, 4.098, 7.501], [2.117, 0.875, 7.83], [2.517, 5.796, 18.831], [3.246, 7.139, 5.393], [9.157, 5.873, 8.459], [4.435, 1.698, 12.331], [4.326, 7.464, 23.786], [1.083, 3.943, 15.567], [0.828, 10.278, 23.741], [6.704, 7.668, 19.018], [9.126, 4.714, 15.347], [0.828, 3.658, 22.251], [4.328, 8.91, 22.264], [3.552, 3.19, 14.455], [6.08, 5.073, 21.769], [2.653, 0.172, 19.647], [1.005, 9.369, 20.03], [3.069, 7.93, 17.052], [4.327, 3.657, 22.253], [1.384, 1.749, 19.502], [4.293, 3.649, 20.145], [6.08, 10.323, 21.779], [0.827, 5.023, 23.726], [7.825, 10.277, 23.74], [7.83, 5.024, 23.726], [2.578, 5.072, 21.77], [7.882, 8.822, 20.165], [5.098, 8.472, 15.273], [2.529, 3.953, 19.359], [7.825, 2.22, 23.782], [8.195, 8.169, 17.718], [7.825, 7.464, 23.785], [3.615, 6.173, 14.972], [6.076, 6.319, 23.356], [7.328, 8.406, 15.803], [4.325, 2.218, 23.784], [0.828, 8.911, 22.266], [4.18, 9.766, 16.802], [9.787, 8.385, 13.459], [2.578, 2.543, 21.969], [9.578, 7.797, 21.974], [7.827, 8.91, 22.265], [9.576, 10.323, 21.784], [9.654, 8.965, 19.134], [6.076, 7.796, 21.973], [2.577, 10.324, 21.782], [9.577, 6.318, 23.356], [9.576, 1.076, 23.365], [2.577, 6.319, 23.356], [10.211, 7.013, 12.0], [9.908, 2.216, 19.289], [0.827, 2.22, 23.781], [9.667, 5.443, 19.616], [6.077, 1.072, 23.363], [1.104, 8.146, 14.341], [2.078, 7.716, 18.904], [0.47, 8.337, 17.651], [8.346, 3.463, 19.898], [9.819, 2.79, 17.313], [6.641, 6.454, 15.887], [5.966, 2.89, 17.791], [9.576, 2.544, 21.971], [4.331, 10.276, 23.738], [5.358, 6.134, 18.406], [4.328, 5.023, 23.726], [3.626, 8.796, 19.782], [0.157, 7.094, 19.76], [0.572, 3.942, 20.087], [1.136, 9.242, 16.019], [9.578, 5.072, 21.769], [6.075, 2.544, 21.97], [7.826, 3.659, 22.252], [2.578, 7.798, 21.974], [0.524, 0.665, 15.749], [4.752, 6.739, 16.506], [2.577, 1.074, 23.364], [7.773, 6.039, 19.494], [0.827, 7.464, 23.785], [5.687, 8.596, 17.569], [10.268, 5.199, 17.72], [2.926, 9.968, 15.151], [3.211, 3.024, 17.681], [8.028, 7.585, 13.997], [4.413, 0.84, 18.759], [9.384, 9.198, 15.486], [3.611, 8.166, 13.569], [2.387, 4.937, 13.885], [6.147, 3.887, 14.639], [6.953, 10.467, 15.838], [8.865, 1.565, 12.226], [8.867, 0.87, 16.145], [2.293, 1.867, 15.302], [1.225, 8.092, 10.102], [9.53, 10.128, 12.66], [7.59, 5.361, 14.078], [6.253, 4.358, 19.36], [4.486, 1.29, 16.283], [9.344, 0.419, 18.607], [5.919, 2.013, 14.48], [2.336, 10.239, 17.67]]}, "structure_after_r2SCAN": {"cell_angstrom": [10.5, 10.5, 29.0], "elements": "O Si Si O Si Si O O O O O O O O Si Si O Si O O Si O Si O O O O O O O O O Si Si Si Si O Si O O O O O O O O O Si Si Si O O Si O Si Si Si O O Si O Si O O O O O O O O Si O O O O Hf O Hf Hf O O Hf O O Hf O O O O O O O O O Hf O O O O Hf Hf O Hf Hf Hf O O Hf O Hf O O Hf Hf Hf O Hf O Hf Hf O Hf O O O O O O O O O O O O Hf O O Hf O O Hf Hf O O O O O O O O O Gd Gd O O Ce Ce Ce O O Gd Gd O O Ce O", "tags": "0011110101001001111010101000011110000011100111111000010001011110000010012121122121112112222211121212122112222122222112121111111221211112222112121111111111111111111111", "positions_angstrom": [[3.792, 8.636, 7.601], [7.759, 6.128, 5.868], [9.592, 1.145, 9.374], [4.655, 9.584, 12.23], [0.16, 8.631, 8.93], [1.11, 6.784, 11.073], [2.529, 9.743, 5.672], [3.965, 5.353, 9.864], [0.84, 8.974, 7.475], [9.599, 7.381, 8.9], [9.82, 1.981, 8.004], [0.315, 0.647, 5.984], [2.326, 6.608, 12.123], [5.934, 2.507, 5.578], [5.158, 8.145, 8.342], [4.725, 2.057, 17.436], [7.814, 3.836, 11.882], [3.129, 1.628, 8.835], [2.758, 3.609, 11.566], [5.305, 6.587, 7.96], [2.901, 1.925, 11.817], [7.894, 6.068, 7.479], [5.206, 6.527, 10.808], [7.062, 10.428, 5.532], [6.361, 3.113, 9.709], [6.581, 5.103, 5.42], [7.075, 1.338, 7.73], [5.059, 8.904, 5.295], [7.426, 7.683, 5.459], [5.08, 7.931, 9.968], [1.276, 5.361, 10.184], [5.785, 0.39, 10.183], [7.352, 4.25, 10.374], [0.003, 4.905, 6.007], [1.467, 10.311, 6.757], [2.9, 5.617, 5.801], [6.392, 8.9, 7.6], [5.436, 4.038, 5.885], [4.984, 6.58, 12.346], [6.753, 0.799, 12.599], [8.075, 1.292, 9.97], [0.161, 3.307, 5.854], [8.515, 2.015, 5.681], [6.475, 5.639, 10.413], [1.857, 1.596, 12.973], [10.398, 1.835, 10.61], [2.731, 3.269, 8.959], [10.264, 4.178, 16.161], [6.243, 1.548, 9.11], [7.073, 1.446, 6.111], [10.377, 5.223, 7.606], [4.625, 1.343, 8.309], [3.629, 8.592, 5.965], [8.68, 4.781, 9.567], [6.535, 8.962, 5.961], [9.963, 1.967, 6.384], [4.356, 5.309, 8.225], [8.324, 2.042, 14.345], [9.2, 5.596, 5.286], [2.535, 4.363, 10.134], [2.796, 1.179, 10.378], [5.428, 0.358, 11.742], [9.956, 10.044, 9.296], [1.372, 5.433, 5.333], [4.016, 4.548, 5.214], [2.956, 5.472, 7.427], [5.168, 4.098, 7.501], [2.117, 0.875, 7.83], [2.674, 5.747, 18.462], [3.246, 7.139, 5.393], [9.157, 5.873, 8.459], [4.49, 1.689, 12.206], [4.506, 7.44, 23.403], [1.171, 3.861, 15.349], [1.008, 10.254, 23.358], [6.839, 7.654, 18.746], [9.23, 4.659, 15.038], [1.008, 3.634, 21.868], [4.508, 8.886, 21.881], [3.661, 3.123, 14.29], [6.26, 5.049, 21.387], [2.783, 0.144, 19.312], [1.167, 9.324, 19.7], [3.188, 7.93, 16.779], [4.507, 3.633, 21.871], [1.522, 1.714, 19.201], [4.463, 3.613, 19.786], [6.26, 10.299, 21.397], [1.007, 4.999, 23.343], [8.005, 10.253, 23.358], [8.01, 5.0, 23.344], [2.758, 5.048, 21.388], [8.037, 8.823, 19.834], [5.187, 8.442, 15.05], [2.686, 3.933, 19.047], [8.005, 2.196, 23.399], [8.327, 8.165, 17.444], [8.005, 7.44, 23.402], [3.689, 6.126, 14.831], [6.256, 6.295, 22.973], [7.405, 8.401, 15.572], [4.505, 2.194, 23.402], [1.008, 8.887, 21.884], [4.301, 9.71, 16.54], [9.824, 8.419, 13.27], [2.758, 2.519, 21.586], [9.758, 7.773, 21.592], [8.007, 8.886, 21.882], [9.756, 10.299, 21.402], [9.801, 8.906, 18.831], [6.256, 7.772, 21.59], [2.757, 10.3, 21.399], [9.757, 6.294, 22.974], [9.756, 1.052, 22.982], [2.757, 6.295, 22.973], [10.222, 6.946, 11.898], [10.06, 2.157, 19.06], [1.007, 2.196, 23.398], [9.809, 5.413, 19.276], [6.257, 1.048, 22.98], [1.164, 8.162, 14.086], [2.213, 7.662, 18.594], [0.614, 8.313, 17.364], [8.509, 3.452, 19.585], [9.914, 2.772, 17.085], [6.766, 6.464, 15.682], [6.114, 2.833, 17.376], [9.756, 2.52, 21.588], [4.511, 10.252, 23.355], [5.491, 6.131, 18.157], [4.508, 4.999, 23.344], [3.767, 8.783, 19.402], [0.314, 7.049, 19.431], [0.727, 3.914, 19.72], [1.221, 9.249, 15.754], [9.758, 5.048, 21.386], [6.255, 2.52, 21.587], [8.006, 3.635, 21.869], [2.758, 7.774, 21.591], [0.564, 0.653, 15.507], [4.875, 6.717, 16.28], [2.757, 1.05, 22.981], [7.939, 6.044, 19.171], [1.007, 7.44, 23.402], [5.812, 8.569, 17.316], [10.365, 5.219, 17.383], [3.0, 9.952, 14.908], [3.356, 2.974, 17.39], [8.05, 7.657, 13.75], [4.569, 0.805, 18.469], [9.463, 9.188, 15.259], [3.604, 8.156, 13.412], [2.461, 4.886, 13.731], [6.129, 4.055, 14.405], [7.029, 10.444, 15.67], [8.903, 1.62, 12.162], [8.912, 0.826, 15.995], [2.36, 1.814, 15.186], [1.246, 8.071, 10.043], [9.581, 10.146, 12.48], [7.671, 5.42, 13.793], [6.433, 4.319, 18.998], [4.588, 1.224, 15.993], [9.522, 0.378, 18.308], [5.948, 2.156, 14.286], [2.44, 10.276, 17.346]]}, "run_times": ["melt and quench of 2 cells with the learned potential PET-MAD, 64 runs (166 atoms): 2,301 to 6,951 s each on 4 vCPUs (AMD EPYC, Intel Xeon).", "r²SCAN relaxation in VASP, 128 runs (166 atoms): 1,410 to 22,341 s each on 16 vCPUs (AMD EPYC, Intel Xeon).", "HSE06 single point in VASP, 4 runs (166 atoms): 1,555 to 2,785 s each on 16 vCPUs (AMD EPYC, Intel Xeon)."]}